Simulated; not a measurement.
{"formula": "Cs3Tm2BiSe6", "space_group": "C2/m", "property": "electric field gradients and quadrupole couplings", "method": {"name": "r²SCAN+rVV10", "program": "our DFT code", "known_error": "In our tests on 74 crystals, 83 quadrupole couplings of various elements lay typically 10% from the measured ones, and within 25% four times in five, though small ones can be far off."}, "notes": ["The gradients are for atoms at rest. Vzz is the tensor's principal value of largest size. A coupling is the size of eQVzz/h, for the isotope's tabulated quadrupole moment Q (Stone, IAEA, INDC(NDS)-0833, 2021, and for Bi arXiv:2503.19488). A site's number counts its element's sites in the structure's order. The gradients are calculated with harder PAW data than usual, which can change the gradients at elements other than Bi by about a tenth.", "Spin–orbit coupling is left out, which can move the gradients at and beside Bi. In our tests it moved some heavy elements' by next to nothing, and Bi's in Bi₂Se₃ by over half.", "Any hyperfine field from the 4f moments of Tm is left out.", "The remaining notes are on the crystal's structure and ground state.", "Tm is calculated as trivalent, with its 4f electrons held in the core, so their moment and levels are left out. Its PAW file is pslibrary's, regenerated with an added f projector that was set by agreement with VASP.", "Tm's empty 4f level may really lie below the conduction band, and narrow the gap.", "Without spin–orbit coupling, the gap in r²SCAN+rVV10 of a compound of Pb, Bi or Po can be far wider than the real one, as it is in PbTe and Bi₂Te₃.", "With spin–orbit coupling a gap in r²SCAN+rVV10 is usually too narrow, so it needn't be nearer the real one than the gap without.", "The ground state's values with spin–orbit coupling are our DFT code's without it, plus the changes that VASP finds in r²SCAN, since our DFT code can't add it with our PAW files that hold 4f electrons in the core."], "caution": "The crystal's structure or ground state is in some doubt; see the notes after the results.", "structure": {"cell": {"a": 7.293, "b": 12.628, "c": 8.635, "beta": 106.33}, "sites": [["Cs", "2a", 0, 0, 0], ["Cs", "4g", 0, 0.337, 0], ["Tm", "4h", 0, 0.167, 0.5], ["Bi", "2d", 0, 0.5, 0.5], ["Se", "4i", 0.2172, 0, 0.6858], ["Se", "8j", 0.2348, 0.3277, 0.6874]], "relaxed_in": "r²SCAN+rVV10", "starting_structure": "a calculated one from the Alexandria database"}, "values": {"sites": {"Cs1": {"Vzz_1e21_V_per_m2": -15.2, "asymmetry": 0.08, "isotope": "133Cs", "quadrupole_coupling_size_MHz": 1.26, "highest_NQR_line_MHz": 0.27}, "Cs2": {"Vzz_1e21_V_per_m2": -15.2, "asymmetry": 0.04, "isotope": "133Cs", "quadrupole_coupling_size_MHz": 1.26, "highest_NQR_line_MHz": 0.269}, "Tm": {"Vzz_1e21_V_per_m2": null}, "Bi": {"Vzz_1e21_V_per_m2": -7.26, "asymmetry": 0.07, "Vzz_axis": "at 56° to its shortest bond (to Se)", "isotope": "209Bi", "quadrupole_coupling_size_MHz": 74.1, "highest_NQR_line_MHz": 12.3}, "Se1": {"Vzz_1e21_V_per_m2": 12.6, "asymmetry": 0.12}, "Se2": {"Vzz_1e21_V_per_m2": 12.5, "asymmetry": 0.09}}}, "ground_state": {"method": "r²SCAN+rVV10", "program": "our DFT code", "energy_above_hull_meV_per_atom": 0, "magnetic_order_without_4f_moments": "none"}, "notes_on_the_results": {"notes": ["In 10²¹ V/m², Vzz comes out as +3.31 (asymmetry 0.06) at Tm. That isn't given as a value, since the 4f electrons are frozen as a round shell, which leaves out their own gradient.", "By Löwdin's projections, Bi's p orbital along the axis of Vzz holds 0.76 electrons, and the two across it 0.72 each on average. These counts move charge from anions to cations, so they compare only between sites with like neighbours, and to about 0.03 electron. In our tests an imbalance of under 0.2 electron followed the gradient poorly.", "The remaining notes are on the crystal's structure and ground state.", "The ground state's band edges weren't searched for again with spin–orbit coupling, so its gap with that may be too wide."]}, "run_times": {"this_property": ["Our DFT code, r²SCAN+rVV10 single point with electric field gradients (12 atoms, 100 k-points, 800 eV cutoff): 43 s on 16 vCPUs (Intel Xeon).", "Our DFT code, r²SCAN+rVV10 single point (12 atoms, 100 k-points): 9 s on 16 vCPUs (AMD EPYC).", "Together these used 14 vCPU-minutes."]}}